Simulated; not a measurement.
{"formula": "MnVSb2O8", "space_group": "Cmmm", "property": "refractive index and optical absorption", "method": {"name": "r²SCAN+U by independent particles, moved to HSE06's gap, without excitons, local fields, phonons or spin–orbit coupling", "program": "dft", "known_error": "We have no test on magnets, and in our tests on 54 other crystals with direct gaps over 1.2 eV, it missed the refractive index measured below the gap by 3% on average."}, "notes": ["HSE06 can hold up moments and open a false gap in a compound that is really a metal, as many with one d electron or a mixed valence are.", "The onsets share the error of HSE06's gap. In our tests on 44 magnetic insulators of 3d metals, HSE06 missed the measured gap, mostly an edge of absorption, by 0.7 eV on average, and was usually too wide.", "The remaining notes are on the crystal's structure and ground state.", "In our tests on oxides, the gap in r²SCAN with a U missed measured ones by 0.5 eV on average, and was about as often too wide as too narrow.", "r²SCAN+U can choose the wrong magnetic order, or give one to a crystal that really has none."], "caution": "Some of these results are doubtful; see the notes after them.", "structure": {"cell": {"a": 6.448, "b": 6.785, "c": 6.117}, "sites": [["Mn", "2a", 0, 0, 0], ["V", "2d", 0, 0, 0.5], ["Sb", "4l", 0, 0.5, 0.2472], ["O", "4i", 0, 0.3114, 0], ["O", "4j", 0, 0.3073, 0.5], ["O", "8o", 0.1948, 0, 0.2461]], "relaxed_in": "r²SCAN+U (U = 1.7 eV on Mn and 1 eV on V)", "starting_structure": "a calculated one from the Alexandria database"}, "values": {"refractive_index_at_long_wavelengths": 2.06, "electronic_permittivity": 4.25, "refractive_index_at_589_nm": 2.13, "refractive_index_at_589_nm_by_polarisation": {"along a": 2.12, "along b": 2.03, "along c": 2.23}, "birefringence_at_long_wavelengths": 0.19, "birefringence_at_589_nm": 0.204, "abbe_number": null, "onset_of_direct_absorption_at_1_per_μm_eV": 2.53, "onset_above_band_gap_eV": 0.19, "onset_of_direct_absorption_at_10_per_μm_eV": 4.37, "direct_absorption_at_589_nm_per_μm": 0, "efficiency_of_an_ideal_solar_cell_0.5_μm_thick_by_direct_absorption_percent": 8.1}, "ground_state": {"method": "r²SCAN+U", "program": "dft", "energy_above_hull_meV_per_atom": 38, "magnetic_order": "antiferromagnetic"}, "notes_on_the_results": {"notes": ["Every transition is moved up by 1.52 eV, which makes the least direct gap 2.38 eV, as in HSE06. The band gap in HSE06 is 2.34 eV, and without phonons nothing is absorbed between the two.", "The transition across r²SCAN+U's least direct gap is forbidden or nearly so: its Kane energy 2|p|²/m is under 0.01 eV. No transition at that point up to 3.0 eV higher has a mean Kane energy of 1 eV.", "Some polarisation reaches 1 per μm at 2.40 eV, but from 2.92 to 3.71 eV none does, and only at 3.99 eV do they all. By axis, it is first reached at 2.55 eV along a, 2.55 eV along b and 2.40 eV along c. In between, the strongest absorption falls back to 0.25 per μm, at 3.42 eV.", "Up to 9 eV, the mean ε₂, smoothed by 0.1 eV, has peaks of 0.33 at 2.7 eV, 3.3 at 5.5 eV and 3.9 at 7.4 eV.", "The mean index rises by 0.0780 from 656 to 486 nm, for an Abbe number of 14.5, which doesn't count, since the crystal absorbs at or near those wavelengths.", "Sunlight (AM1.5G) offers 8.4 mA/cm² above the band gap of 2.34 eV, of which a film 500 nm thick on a mirror, with no reflection at its front, absorbs 4.4. With only the radiative loss of a perfect absorber with that gap, a film's efficiency would be 8.1%. That is as uncertain as the absorption near the edge.", "The shift exceeds the gap that it corrects, so the strength of the absorption near the edge is uncertain. Where that absorption is strong, the index is uncertain too, even at long wavelengths. In a magnet one shift for all transitions is crude, and those within an ion's own shell, which colour many such crystals, are missing. If p, d or f levels of Sb form a band edge, spin–orbit coupling mixes them, which can brighten a weak or forbidden transition, though not one that parity forbids, and can shrink the spread between polarisations.", "The order of its spins splits polarisations that the given structure makes alike, so the spread of the onsets is unsure, and the birefringence may owe something to that order.", "A weaker band lies below the main absorption, and the onset at 1 per μm may be either's."]}, "run_times": {"this_property": ["HSE06 single point with band energies (24 atoms, 30 k-points, bands at 7 k-points, spin-polarised): 59 s on 16 vCPUs (AMD EPYC).", "r²SCAN+U single point with independent-particle optics (24 atoms, 144 k-points, 72-point k-mesh for the optics, 189 bands, k·p interpolation between the k-points, spin-polarised): 79 s on 16 vCPUs (AMD EPYC).", "r²SCAN+U single point with independent-particle optics (24 atoms, 144 k-points, 1 k-point for the optics, 50 empty bands, spin-polarised): 62 s on 16 vCPUs (AMD EPYC).", "Together these used 53 vCPU-minutes."]}}